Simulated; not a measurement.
{"formula": "Ni3Zn5", "space_group": "Cmmm", "property": "relaxed structure and formation energy", "method": {"name": "r²SCAN", "program": "dft", "known_error": "On alloys and other crystals with few anions or none in our tests, it missed measured formation enthalpies by 0.05 eV per atom and volumes by 1.5% on average. Its competing phases and elements may have used any of our builds. Put on one zero, their energies agreed within 0.13 meV per atom in nine of ten, but about one magnetic run in fifty ended in another state."}, "notes": ["A learned potential took the relaxation's first steps, and DFT finished it. No distortion of lower symmetry was looked for, except any that an order of spins or orbitals brings, so the crystal may be unstable against one.", "The hull is built from a list of measured and predicted phases of these elements, in the same method. Most of those were relaxed by a learned potential and then loosely by DFT, which in a few left the potential's cell as it was.", "In our tests the cohesive energies of 22 transition metals missed by 0.4 eV per atom on average, and a compound carries its elements' errors in proportion.", "The states at the Fermi level are averaged over about 0.1 eV.", "A label such as Ni1 counts that element's sites, in the structure's order.", "The formation energy is relative to ferromagnetic fcc Ni and hcp Zn."], "values": {"formation_energy_eV_per_atom": -0.197, "energy_above_hull_meV_per_atom": 33, "cohesive_energy_eV_per_atom": 2.86, "band_gap_eV": 0.0, "states_at_fermi_level_per_eV_per_atom": 0.41, "unenhanced_sommerfeld_coefficient_mJ_per_K2_per_mol_of_atoms": 0.97, "density_g_per_cm3": 8.63, "volume_Å3_per_atom": 12.1, "magnetic_order": "none", "dimensions_of_bonding": 3, "is_polar": false, "nearest_neighbours_Å": {"Ni–Zn": 2.48, "Zn–Zn": 2.53}, "neighbours": {"Ni1": "8 Zn (4 at 2.48 and 4 at 2.53 Å) and 4 Ni at 2.70 Å [cuboctahedron]", "Ni2": "10 Zn at 2.49 to 2.61 Å and 2 Ni at 2.70 Å [cuboctahedron]", "Zn1": "4 Ni at 2.49 Å and 8 Zn (4 at 2.53 and 4 at 2.75 Å) [cuboctahedron]", "Zn2": "6 Zn (2 at 2.53 and 4 at 2.60 Å) and 6 Ni (2 at 2.53 and 4 at 2.61 Å) [cuboctahedron]", "Zn3": "6 Ni (2 at 2.48, 2 at 2.51 and 2 at 2.58 Å) and 6 Zn (4 at 2.60 and 2 at 2.75 Å) [cuboctahedron]"}, "lowest_mixture_of_other_formulas": [{"formula": "NiZn", "space_group": "P4/mmm", "share_of_atoms": 0.534, "formation_energy_eV_per_atom": -0.254, "structure_is_from": "the Materials Project"}, {"formula": "Ni16Zn53", "space_group": "Cmce", "share_of_atoms": 0.466, "formation_energy_eV_per_atom": -0.201, "structure_is_from": "the Materials Project"}], "energy_above_that_mixture_meV_per_atom": 33}, "structure": {"cell": {"a": 7.11, "b": 7.216, "c": 3.772}, "sites": [["Ni", "2a", 0, 0, 0], ["Ni", "4h", 0.271, 0, 0.5], ["Zn", "2b", 0.5, 0, 0], ["Zn", "4e", 0.25, 0.25, 0], ["Zn", "4j", 0, 0.2234, 0.5]], "relaxed_in": "r²SCAN", "before_relaxation": {"source": "a calculated one from the Alexandria database", "space_group": "Cmmm", "cell": {"a": 7.246, "b": 7.305, "c": 3.831}, "sites": [["Ni", "2a", 0, 0, 0], ["Ni", "4h", 0.272, 0, 0.5], ["Zn", "2b", 0.5, 0, 0], ["Zn", "4e", 0.25, 0.25, 0], ["Zn", "4j", 0, 0.2222, 0.5]]}}, "notes_on_the_results": {"notes": ["Another structure of this formula, one from Alexandria in space group I4/mmm, lies 9 meV per atom below the crystal. That structure has a formation energy of −0.205 eV per atom and 12.1 Å³ per atom, and is listed with 8 atoms in its primitive cell. On its own mesh of k-points, that structure's gap is zero in r²SCAN.", "No lower state came from starting with parallel or opposed spins."]}, "run_times": {"relaxation_and_ground_state": ["The learned potential PET-OMat, first guess at the structure, which DFT may not use (8 atoms): 10 s on 4 vCPUs (AMD EPYC).", "r²SCAN single point, 9 runs (8 atoms): from 7 s (384 k-points, light settings) to 19 s (320 k-points, spin-polarised, light settings) on 4 vCPUs, summing to 1.8 min.", "r²SCAN single point, 3 runs (16 atoms, spin-polarised, light settings): from 8 s (160 k-points) to 10 s (192 k-points) on 16 vCPUs, summing to 27 s.", "r²SCAN relaxation, 2 runs (8 atoms): 11 s (360 k-points, 9 steps) and 14 s (900 k-points, 7 steps) on 16 vCPUs (AMD EPYC).", "r²SCAN single point with band energies (8 atoms, 448 k-points, bands at 358 k-points): 18 s on 16 vCPUs (AMD EPYC).", "Together these used 27 vCPU-minutes."]}}